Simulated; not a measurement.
{"formula": "CaO", "space_group": "P6_3/mmc", "property": "spin–orbit splittings at the band edges", "method": {"name": "r²SCAN with spin–orbit coupling", "program": "dft", "known_error": "In our tests on 11 semiconductors with no atom heavier than tellurium, r²SCAN's split-off energies were typically 5% under the measured ones (in Carrier and Wei, arXiv:cond-mat/0403409), while its gaps are usually too narrow, and its spin splittings have had only one test against measurement (Sakano et al., arXiv:1205.3005)."}, "notes": ["The bands, and so the gap, were made self-consistent with spin–orbit coupling, with no atom moved.", "The crystal has an inversion, which with time reversal keeps every level twofold, so no band's spins are split.", "The remaining notes are on the crystal's structure and ground state.", "The gap in r²SCAN is typically 20 to 30% too narrow, by our tests."], "values": {"r²SCAN_gap_without_the_coupling_eV": 3.63, "r²SCAN_gap_with_the_coupling_eV": 3.63, "valence_top_at": "Γ", "conduction_bottom_at": "Γ", "valence_spin_splitting_meV": 0, "valence_spin_splitting_coefficient_α_eV_Å": 0, "conduction_spin_splitting_meV": 0, "conduction_spin_splitting_coefficient_α_eV_Å": 0}, "measured": ["Measured on CaO (Fm-3m): band gap 7.0 eV.", "Measured on CaO (Fm-3m): band gap 7.03 eV.", "Measured on CaO (rock-salt, Fm-3m): band gap 7.09 eV."], "structure": {"cell": {"a": 3.981, "c": 4.77}, "sites": [["Ca", "2c", "1/3", "2/3", 0.25], ["O", "2d", "1/3", "2/3", 0.75]], "relaxed_in": "r²SCAN", "starting_structure": "a calculated one from the Alexandria database"}, "ground_state": {"method": "r²SCAN", "program": "dft", "energy_above_hull_meV_per_atom": 101, "magnetic_order": "none"}, "notes_on_the_results": {"notes": ["Without the coupling, neither edge is a threefold level that lies clear of the other bands, so no split-off energy is given.", "The remaining notes are on the crystal's structure and ground state.", "The crystal lies 101 meV per atom above another structure of this formula, a measured one (COD 9006712) in space group Fm-3m."]}, "run_times": {"this_property": ["r²SCAN+SOC single point with band energies (4 atoms, 180 k-points, with a search for the band edges over many further k-points): 7 s on 4 vCPUs (AMD EPYC)."]}}